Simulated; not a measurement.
{"formula": "Rb2SmPuTe4", "space_group": "P2/m", "property": "relaxed structure and formation energy", "method": {"name": "r²SCAN+rVV10", "program": "our DFT code", "known_error": "On compounds of Pa to Cm in our tests, with or without rVV10, it missed over 50 measured formation enthalpies by 0.07 to 0.08 eV per atom and 147 volumes by 2.2% on average."}, "notes": ["A learned potential took the relaxation's first steps, and DFT finished it. No distortion of lower symmetry was looked for, except any that an order of spins or orbitals brings, so the crystal may be unstable against one.", "The values with spin–orbit coupling rest on a further run, with no atom moved and the spins started along c. All the others leave it out.", "The hull is built from a list of measured and predicted phases of these elements, in the same method. Most of those were relaxed by a learned potential and then loosely by DFT, which in a few left the potential's cell as it was.", "The density takes Pu's mass number as 244.", "A label such as Rb1 counts that element's sites, in the structure's order.", "The formation energy is relative to bcc Rb, rhombohedral Sm, distorted δ-Pu (not its usual form, antiferromagnetic in r²SCAN+rVV10, unlike the real metal) and trigonal Te.", "Our list of phases has no other structure of this formula, so none was compared.", "Sm is calculated as trivalent, with its 4f electrons held in the core, so their moment and levels are left out. Its PAW file is pslibrary's, regenerated with an added f projector that was set by agreement with VASP.", "Holding 4f in the core leaves false steps in formation energy from one lanthanide to the next. The energy above the hull mostly cancels these steps. A frozen 4f shell overstates the lanthanides' contraction. In our r²SCAN tests against measured cells, insulators' volumes were typically 2% too large with Pr or Nd and 1 to 2% too small with Dy to Tm, against 0.5% too large with Y, La or Lu. Sm's empty 4f level may really lie below the conduction band, and narrow the gap.", "A partly filled 5f shell has several states in r²SCAN, and a calculation can end in one that is up to 0.1 eV per atom above the lowest, with another gap and another ranking of the magnetic orders.", "The moments on plutonium are the spins alone, without the orbital moment, which opposes the spin and is usually as large or larger. The real moments on plutonium, and their order, may be quite different, or they may vanish. With five 5f electrons plutonium's real moment is about 1 μB at most, and with six it is zero, so a larger spin here doesn't mean a larger real moment.", "Plutonium has no stable isotope, so this crystal is radioactive.", "Its gap is called direct or indirect in the zone of the magnetic cell, which is twice as large as the crystal's primitive cell and folds its bands.", "The formation energy isn't corrected for spin–orbit coupling.", "With moments on an open 5f shell, the gap in r²SCAN+rVV10 was typically one to two thirds of HSE06's in our tests, both without spin–orbit coupling, which may narrow them.", "With spin–orbit coupling a gap in r²SCAN+rVV10 is usually too narrow, so it needn't be nearer the real one than the gap without.", "Its values with spin–orbit coupling are our DFT code's without it, plus the changes that VASP finds in r²SCAN, since our DFT code can't add it with our PAW files that hold 4f electrons in the core.", "r²SCAN+rVV10 can choose the wrong magnetic order, or give one to a crystal that really has none."], "values": {"formation_energy_eV_per_atom": -1.563, "energy_above_hull_meV_per_atom": 0, "band_gap_eV": 0.81, "gap_is_direct": false, "least_direct_gap_eV": 0.94, "density_g_per_cm3": 5.84, "volume_Å3_per_atom": 38.26, "magnetic_order_without_4f_moments": "antiferromagnetic", "kind_of_order_is_decided_in_this_method": true, "net_moment_without_4f_moments_μB_per_formula_unit": 0.0, "band_gap_with_spin_orbit_eV": 0.71, "dimensions_of_bonding": 3, "is_polar": false, "nearest_neighbours_Å": {"Sm–Te": 3.15, "Pu–Te": 3.16, "Rb–Te": 3.62}, "neighbours": {"Rb1": "6 Te at 3.62 Å [RbTe₆ octahedron, angles 78 to 102°]", "Rb2": "6 Te (4 at 3.63 and 2 at 3.64 Å) [RbTe₆ octahedron, angles 78 to 102°]", "Sm": "6 Te at 3.15 Å [SmTe₆ octahedron]", "Pu": "6 Te (4 at 3.16 and 2 at 3.17 Å) [PuTe₆ octahedron, angles 87 to 93°]", "Te1": "2 Sm at 3.15 Å, 1 Pu at 3.17 Å and 3 Rb (1 at 3.62 and 2 at 3.63 Å)", "Te2": "1 Sm at 3.15 Å, 2 Pu at 3.16 Å and 3 Rb (2 at 3.62 and 1 at 3.64 Å)"}, "lowest_mixture_of_other_formulas": [{"formula": "RbPuTe2", "space_group": "R-3m", "share_of_atoms": 0.5, "formation_energy_eV_per_atom": -1.453, "structure_is_by_analogy": true}, {"formula": "RbSmTe2", "space_group": "R-3m", "share_of_atoms": 0.5, "formation_energy_eV_per_atom": -1.669, "structure_is_from": "the Materials Project"}], "energy_above_that_mixture_meV_per_atom": -2}, "structure": {"cell": {"a": 7.966, "b": 4.572, "c": 8.81, "beta": 107.46}, "sites": [["Rb", "1a", 0, 0, 0], ["Rb", "1e", 0.5, 0.5, 0], ["Sm", "1f", 0, 0.5, 0.5], ["Pu", "1g", 0.5, 0, 0.5], ["Te", "2m", 0.2336, 0, 0.7052], ["Te", "2n", 0.2638, 0.5, 0.2955]], "relaxed_in": "r²SCAN+rVV10", "before_relaxation": {"source": "a calculated one from the Alexandria database", "space_group": "P2/m", "cell": {"a": 7.995, "b": 4.612, "c": 8.934, "beta": 107.38}, "sites": [["Rb", "1a", 0, 0, 0], ["Rb", "1e", 0.5, 0.5, 0], ["Sm", "1f", 0, 0.5, 0.5], ["Pu", "1g", 0.5, 0, 0.5], ["Te", "2m", 0.234, 0, 0.7025], ["Te", "2n", 0.2678, 0.5, 0.3002]]}}, "notes_on_the_results": {"notes": ["Through its 6 Te, Sm shares edges with 2 Sm and 4 Pu. Through its 6 Te, Pu shares edges with 4 Sm and 2 Pu. That count leaves out Rb.", "In VASP's r²SCAN, the gap with spin–orbit coupling is 0.71 eV, against 0.81 eV without it. Its band edges weren't searched for again with spin–orbit coupling, so its gap with that may be too wide."]}, "run_times": {"relaxation_and_ground_state": ["The learned potential PET-OMat, first guess at the structure, which DFT may not use (8 atoms): 6 s on 4 vCPUs (Intel Xeon).", "Our DFT code, r²SCAN+rVV10 single point, 3 runs (8 atoms, spin-polarised): from 76 s (32 k-points) to 2.1 min (72 k-points, light settings) on 4 vCPUs (Intel Xeon), summing to 5.5 min.", "Our DFT code, r²SCAN+rVV10 single point, 16 runs (spin-polarised): from 19 s (8 atoms, 80 k-points, light settings) to 1.9 min (32 atoms, 24 k-points, light settings) on 16 vCPUs, summing to 14 min.", "Our DFT code, r²SCAN+rVV10 relaxation, 5 runs (spin-polarised): from 47 s (8 atoms, 140 k-points, 3 steps) to 8.8 min (16 atoms, 48 k-points, 7 steps) on 16 vCPUs, summing to 17 min.", "Our DFT code, r²SCAN+rVV10 single point with band energies, 2 runs (16 atoms, 64 k-points, spin-polarised): 3.0 min (bands at 21 k-points) and 3.6 min (bands at 60 k-points) on 16 vCPUs (Intel Xeon)."]}}